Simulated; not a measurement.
{"formula": "Cu2ZnGeTe2S2", "space_group": "C2", "property": "second-order optical susceptibility", "method": {"name": "r²SCAN perturbation theory to third order, for the electrons at low frequency with the ions held", "program": "The DFT code, with our own scripts for the figures over directions", "known_error": "The error of these figures isn't known, since our tests against measurement counted no such run."}, "notes": ["The response has local fields but no excitons, and keeps r²SCAN's own gap, which is about 0.4 eV on its k-mesh, though a mesh can miss the band edges.", "Copper's filled 3d levels lie too high in r²SCAN, which often makes the gap far too narrow, so the electrons' response may be several times too large.", "The values leave out spin–orbit coupling.", "The remaining notes are on the crystal's structure and ground state.", "r²SCAN puts Cu's and Ag's filled d levels too high, so such a compound's gap is typically 0.6 to 1.1 eV too narrow, and can close."], "caution": "Some of these results are doubtful; see the notes after them.", "structure": {"cell": {"a": 12.555, "b": 5.648, "c": 5.645, "beta": 115.85}, "sites": [["Cu", "4c", 0.2497, 0, 0.3055], ["Zn", "2a", 0, 0.5293, 0], ["Ge", "2b", 0, 0.964, 0.5], ["Te", "4c", 0.1364, 0.2413, 0.8805], ["S", "4c", 0.1242, 0.7493, 0.378]], "relaxed_in": "r²SCAN", "starting_structure": "a calculated one from the Open Quantum Materials Database"}, "values": {"powder_d_pm_per_V": null, "largest_d_with_pump_and_harmonic_polarised_alike_pm_per_V": null}, "ground_state": {"method": "r²SCAN", "program": "dft", "energy_above_hull_meV_per_atom": 58, "magnetic_order": "none"}, "notes_on_the_results": {"notes": ["This run failed a check, so its figures are only in these notes, as calculated, and aren't given as values. In r²SCAN the least direct gap is only 0.38 eV, under our limit of 0.7 eV, below which a response of third order depends strongly on the gap, and may not be converged.", "d = χ⁽²⁾/2 in pm/V, with x along a, y along b and z normal to both: d₂₃ = +346, d₁₄ = +241, d₂₂ = +225, d₁₆ = −93.9, and symmetry gives the rest.", "Kurtz and Perry's root mean square over orientations, as for a powder, is 328 pm/V. With the pump and its harmonic polarised alike, d reaches 572 pm/V, at θ = 45° from z and φ = 64° from x.", "The electrons' refractive index at low frequency is 3.284 for light polarised at θ = 15° from z and φ = 180° from x; 3.387 along b; 3.620 at θ = 75° from z and φ = 0° from x (x lies along a, and z is normal to a and b). Miller's ratio, the powder's d over the cube of the mean susceptibility of 10.8, is 0.261 pm/V. The run bounds its own numerical error at 0.33 pm/V in an entry of d."]}, "run_times": {"this_property": ["r²SCAN DFPT Raman tensors and χ⁽²⁾ with their ground state (8 atoms, 4×4×4 k-mesh, 8×8×8 k-mesh for the density and further k-points of its own for the field's response): 34 min on 16 vCPUs (AMD EPYC)."]}}